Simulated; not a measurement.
{"material": "monolayer BiOI on Tl(0001)", "family": "contacts to monolayer semiconductors", "design": {"channel": "BiOI", "contact": "Tl", "face": null}, "system": "monolayer BiOI on Tl(0001)", "channel": "BiOI", "contact": "Tl", "contact_structure": "hcp", "contact_face": "(0001)", "method": "One unstrained sheet on a slab of the contact, relaxed in r²SCAN+rVV10 by our DFT code, with 0.1 eV of Gaussian smearing, from a structure that the learned potential PET-MAD had chosen and relaxed. The Fermi level and the electrostatic potential are from r²SCAN+rVV10 single points in our DFT code. The work of separation is from r²SCAN+rVV10 single points on the whole and its two parts, in our DFT code. The free sheet's HSE06 band edges, from our DFT code, with spin–orbit shifts from HSE06 runs with and without the coupling in our DFT code, are placed by the electrostatic potential at the sheet's innermost atoms. The values are the cells' weighted mean. The sheet can shift the work function even of this contact's underside, so that is taken from a single point on each bare slab, with the contact's atoms left in place, in r²SCAN+rVV10 in our DFT code. The change in the vacuum level is counted from that bare underside too, so it includes any change that the sheet makes by moving the contact's top atoms. The check against measurements used spin–orbit shifts from r²SCAN+rVV10 in VASP, and wasn't repeated with the shifts that are used here.", "check_against_measurements": {"summary": "Against published spectra of 18 monolayers on clean conductors (such as those of Bruix et al.), hole barriers were 0.20 eV off (root mean square, and 0.64 at worst), and the change from one channel to another 0.13 eV off, while three monolayer transistors' electron barriers (Xing et al. and Liu et al.) were 0.16 to 0.63 eV under the calculated ones. The change from one contact to another is much less sure: in those spectra it was 0.23 eV off, no better than predicting no change (0.20), and in devices, mostly of thicker flakes that were calculated as one sheet, it was 0.34 eV off against 0.42, a gain that rests on one laboratory's series, with only 5 of 14 large calculated changes measured at half their size or more. One more measured contact gave no result, as its relaxation didn't settle. A later comparison, with one spectrum each of MoSSe, WSSe, PtTe₂, phosphorene, arsenene and PbI₂ (such as that of Sakano et al.), was worse: their hole barriers were 0.38 eV off (0.73 for phosphorene), and a change of channel 0.41 eV, against 0.73 for predicting none. Beyond those, only the dichalcogenides of Mo and W, PtSe₂, InSe and GaSe were compared. The other properties, the metallic compounds and most of the other contacts weren't.", "properties": {"electron barrier": {"bar": "missed, with an error of 0.23 eV in a change of contact in spectra, against 0.20 for predicting no change, though it met the bar in devices and, over all the spectra, for a change of channel", "least_change_taken_as_resolved": "0.45 eV"}, "hole barrier": {"bar": "missed, with an error of 0.23 eV in a change of contact in spectra, against 0.20 for predicting no change, though it met the bar in devices and, over all the spectra, for a change of channel", "least_change_taken_as_resolved": "0.45 eV"}}, "failed": {"a barrier's change between two contacts, against spectra": "an error in a change of 0.23 eV, against a bar of 0.40 and 0.20 for predicting no change, though it beat that against devices"}}, "limits": "This is an ideal, clean and static contact to an undoped sheet, unlike a metal that is evaporated straight onto one. The free sheet's edges are moved rigidly, which leaves out the contact's screening of the gap and the mixing of their states. Barriers read from transistors can be far lower. Only pure Fe, Co and Ni have spin, and no charge density wave is looked for, though a contact's free top layer can relax into one. A thin slab's work function and the change in its vacuum level swing with its thickness, and the sheet can settle differently on each slab. Here the two slabs' changes are 0.12 eV apart (3.2% of the work function).", "caution": "Some of these results are doubtful; see the notes after them.", "definitions": "The electron barrier is the sheet's conduction edge less the Fermi level, and the hole barrier the Fermi level less its valence edge. The spacing is between the two facing planes of atoms. The work of separation parts the two without letting either relax.", "free_sheet": {"structure": "matlockite type", "lattice_A": [3.984, 3.984], "ionisation_energy_eV": 6.767, "electron_affinity_eV": 4.824}, "values": {"electron_barrier_eV": -0.66, "hole_barrier_eV": 2.603, "work_function_of_slab_underside_eV": 3.582, "vacuum_level_change_on_adding_sheet_eV": 0.614, "rigid_work_of_separation_J_per_m2": 0.359, "spacing_between_outer_planes_A": 3.361}, "cells": [{"contact_thickness": "4 planes", "contact_strains": [0.0159, -0.0224], "area_A2": 158.76, "weight": 0.5, "values": {"electron_barrier_eV": -0.645, "hole_barrier_eV": 2.588, "work_function_of_slab_underside_eV": 3.532, "vacuum_level_change_on_adding_sheet_eV": 0.672, "rigid_work_of_separation_J_per_m2": 0.355, "spacing_between_outer_planes_A": 3.393}, "largest_force_eV_per_A": 0.01, "structure_from_learned_potential": {"cell_A": [[3.984, 11.953, 0.0], [-11.953, 3.984, 0.0], [0.0, 0.0, 31.926]], "symbols": ["Bi", "I", "Bi", "O", "O", "I", "Bi", "I", "Bi", "O", "O", "I", "Bi", "I", "Bi", "O", "O", "I", "Bi", "I", "Bi", "O", "O", "I", "Bi", "I", "Bi", "O", "O", "I", "Bi", "I", "Bi", "O", "O", "I", "Bi", "I", "Bi", "O", "O", "I", "Bi", "I", "Bi", "O", "O", "I", "Bi", "I", "Bi", "O", "O", "I", "Bi", "I", "Bi", "O", "O", "I", "Tl", "Tl", "Tl", "Tl", "Tl", "Tl", "Tl", "Tl", "Tl", "Tl", "Tl", "Tl", "Tl", "Tl", "Tl", "Tl", "Tl", "Tl", "Tl", "Tl", "Tl", "Tl", "Tl", "Tl", "Tl", "Tl", "Tl", "Tl", "Tl", "Tl", "Tl", "Tl", "Tl", "Tl", "Tl", "Tl", "Tl", "Tl", "Tl", "Tl", "Tl", "Tl", "Tl", "Tl", "Tl", "Tl", "Tl", "Tl", "Tl", "Tl", "Tl", "Tl", "Tl", "Tl", "Tl", "Tl", "Tl", "Tl", "Tl", "Tl"], "positions_A": [[-8.657, 12.672, 23.072], [-6.661, 14.657, 24.925], [-6.666, 14.66, 20.642], [-8.657, 14.662, 21.825], [-6.662, 12.666, 21.824], [-8.661, 12.676, 18.709], [-8.657, 16.657, 23.07], [-6.662, 18.642, 24.926], [-6.665, 18.644, 20.642], [-8.658, 18.646, 21.823], [-6.664, 16.651, 21.825], [-8.66, 16.672, 18.676], [-8.658, 20.641, 23.068], [-6.663, 22.628, 24.926], [-6.664, 22.63, 20.642], [-8.657, 22.63, 21.821], [-6.664, 20.637, 21.825], [-8.644, 20.652, 18.663], [-4.668, 12.669, 23.067], [-2.676, 14.657, 24.924], [-2.678, 14.661, 20.635], [-4.668, 14.656, 21.822], [-2.676, 12.667, 21.817], [-4.668, 12.638, 18.677], [-4.669, 16.652, 23.069], [-2.677, 18.641, 24.924], [-2.682, 18.645, 20.639], [-4.669, 18.642, 21.825], [-2.675, 16.65, 21.82], [-4.674, 16.624, 18.71], [-4.671, 20.638, 23.071], [-2.677, 22.625, 24.925], [-2.683, 22.629, 20.641], [-4.67, 22.629, 21.826], [-2.676, 20.634, 21.822], [-4.674, 20.626, 18.719], [-0.688, 8.687, 23.067], [1.306, 10.675, 24.926], [1.304, 10.679, 20.638], [-0.686, 10.677, 21.82], [1.305, 8.686, 21.824], [-0.67, 8.692, 18.664], [-0.687, 12.673, 23.066], [1.306, 14.66, 24.926], [1.305, 14.663, 20.634], [-0.684, 14.662, 21.818], [1.306, 12.672, 21.819], [-0.676, 12.678, 18.667], [-0.685, 16.658, 23.065], [1.307, 18.644, 24.925], [1.306, 18.646, 20.632], [-0.682, 18.644, 21.818], [1.307, 16.655, 21.815], [-0.683, 16.661, 18.651], [-0.684, 20.64, 23.065], [1.308, 22.627, 24.925], [1.307, 22.63, 20.633], [-0.682, 22.627, 21.82], [1.308, 20.637, 21.814], [-0.683, 20.627, 18.659], [0.91, 10.148, 15.437], [0.647, 6.681, 15.454], [0.384, 3.203, 15.424], [0.119, -0.259, 15.37], [-2.064, 11.974, 15.39], [-2.325, 8.535, 15.416], [-2.562, 5.092, 15.435], [-2.814, 1.647, 15.444], [-4.957, 13.942, 15.387], [-5.226, 10.437, 15.447], [-5.508, 6.919, 15.443], [-5.781, 3.455, 15.388], [-8.105, 12.247, 15.336], [-8.379, 8.85, 15.314], [-8.665, 5.44, 15.335], [-0.354, 8.677, 12.538], [-0.62, 5.224, 12.538], [-0.885, 1.771, 12.538], [2.833, 10.271, 12.538], [-3.276, 10.537, 12.538], [-3.542, 7.084, 12.538], [-3.807, 3.63, 12.538], [-0.088, 12.13, 12.538], [-6.198, 12.396, 12.538], [-6.464, 8.943, 12.538], [-6.729, 5.49, 12.538], [-3.01, 13.99, 12.538], [-9.386, 10.802, 12.538], [-9.651, 7.349, 12.538], [-9.917, 3.896, 12.538], [0.797, 10.36, 9.805], [0.531, 6.906, 9.805], [0.266, 3.453, 9.805], [0.0, 0.0, 9.805], [-2.125, 12.219, 9.805], [-2.391, 8.766, 9.805], [-2.656, 5.313, 9.805], [-2.922, 1.859, 9.805], [-5.047, 14.078, 9.805], [-5.313, 10.625, 9.805], [-5.578, 7.172, 9.805], [-5.844, 3.719, 9.805], [-8.235, 12.485, 9.805], [-8.5, 9.031, 9.805], [-8.766, 5.578, 9.805], [-0.354, 8.677, 7.0], [-0.62, 5.224, 7.0], [-0.885, 1.771, 7.0], [2.833, 10.271, 7.0], [-3.276, 10.537, 7.0], [-3.542, 7.084, 7.0], [-3.807, 3.63, 7.0], [-0.088, 12.13, 7.0], [-6.198, 12.396, 7.0], [-6.464, 8.943, 7.0], [-6.729, 5.49, 7.0], [-3.01, 13.99, 7.0], [-9.386, 10.802, 7.0], [-9.651, 7.349, 7.0], [-9.917, 3.896, 7.0]]}, "structure_after_dft": {"cell_A": [[3.984, 11.953, 0.0], [-11.953, 3.984, 0.0], [0.0, 0.0, 31.926]], "symbols": ["Bi", "I", "Bi", "O", "O", "I", "Bi", "I", "Bi", "O", "O", "I", "Bi", "I", "Bi", "O", "O", "I", "Bi", "I", "Bi", "O", "O", "I", "Bi", "I", "Bi", "O", "O", "I", "Bi", "I", "Bi", "O", "O", "I", "Bi", "I", "Bi", "O", "O", "I", "Bi", "I", "Bi", "O", "O", "I", "Bi", "I", "Bi", "O", "O", "I", "Bi", "I", "Bi", "O", "O", "I", "Tl", "Tl", "Tl", "Tl", "Tl", "Tl", "Tl", "Tl", "Tl", "Tl", "Tl", "Tl", "Tl", "Tl", "Tl", "Tl", "Tl", "Tl", "Tl", "Tl", "Tl", "Tl", "Tl", "Tl", "Tl", "Tl", "Tl", "Tl", "Tl", "Tl", "Tl", "Tl", "Tl", "Tl", "Tl", "Tl", "Tl", "Tl", "Tl", "Tl", "Tl", "Tl", "Tl", "Tl", "Tl", "Tl", "Tl", "Tl", "Tl", "Tl", "Tl", "Tl", "Tl", "Tl", "Tl", "Tl", "Tl", "Tl", "Tl", "Tl"], "positions_A": [[-8.657, 12.667, 23.007], [-6.663, 14.659, 24.843], [-6.664, 14.658, 20.58], [-8.657, 14.661, 21.777], [-6.663, 12.666, 21.776], [-8.663, 12.672, 18.697], [-8.658, 16.651, 23.007], [-6.664, 18.644, 24.843], [-6.666, 18.643, 20.58], [-8.658, 18.645, 21.776], [-6.665, 16.651, 21.777], [-8.66, 16.66, 18.68], [-8.658, 20.636, 23.007], [-6.664, 22.629, 24.844], [-6.667, 22.628, 20.579], [-8.659, 22.629, 21.775], [-6.666, 20.636, 21.777], [-8.655, 20.642, 18.669], [-4.67, 12.668, 23.005], [-2.679, 14.659, 24.842], [-2.678, 14.658, 20.575], [-4.67, 14.657, 21.774], [-2.678, 12.666, 21.772], [-4.671, 12.657, 18.673], [-4.671, 16.652, 23.006], [-2.678, 18.643, 24.842], [-2.678, 18.643, 20.577], [-4.671, 18.642, 21.776], [-2.677, 16.65, 21.774], [-4.672, 16.64, 18.691], [-4.672, 20.636, 23.006], [-2.678, 22.627, 24.842], [-2.678, 22.628, 20.579], [-4.672, 22.628, 21.778], [-2.677, 20.635, 21.775], [-4.676, 20.632, 18.703], [-0.688, 8.683, 23.006], [1.304, 10.676, 24.844], [1.303, 10.676, 20.576], [-0.689, 10.676, 21.774], [1.303, 8.684, 21.776], [-0.682, 8.686, 18.667], [-0.687, 12.668, 23.005], [1.304, 14.661, 24.844], [1.305, 14.661, 20.574], [-0.687, 14.66, 21.773], [1.304, 12.669, 21.774], [-0.682, 12.671, 18.667], [-0.686, 16.651, 23.004], [1.304, 18.645, 24.844], [1.306, 18.644, 20.573], [-0.685, 18.644, 21.772], [1.305, 16.653, 21.772], [-0.685, 16.655, 18.665], [-0.686, 20.636, 23.005], [1.305, 22.629, 24.843], [1.306, 22.628, 20.573], [-0.685, 22.627, 21.773], [1.305, 20.636, 21.771], [-0.687, 20.634, 18.664], [0.862, 10.235, 15.324], [0.596, 6.776, 15.31], [0.333, 3.309, 15.306], [0.071, -0.147, 15.263], [-2.08, 12.058, 15.283], [-2.34, 8.618, 15.289], [-2.594, 5.179, 15.302], [-2.855, 1.734, 15.308], [-4.988, 13.981, 15.277], [-5.261, 10.502, 15.305], [-5.532, 7.019, 15.304], [-5.799, 3.553, 15.291], [-8.158, 12.353, 15.235], [-8.427, 8.923, 15.227], [-8.7, 5.484, 15.241], [-0.354, 8.677, 12.53], [-0.62, 5.224, 12.53], [-0.885, 1.771, 12.53], [2.833, 10.271, 12.53], [-3.276, 10.537, 12.53], [-3.542, 7.084, 12.53], [-3.807, 3.63, 12.53], [-0.088, 12.13, 12.53], [-6.198, 12.396, 12.53], [-6.464, 8.943, 12.53], [-6.729, 5.49, 12.53], [-3.01, 13.99, 12.53], [-9.386, 10.802, 12.53], [-9.651, 7.349, 12.53], [-9.917, 3.896, 12.53], [0.797, 10.36, 9.917], [0.531, 6.906, 9.917], [0.266, 3.453, 9.917], [0.0, 0.0, 9.917], [-2.125, 12.219, 9.917], [-2.391, 8.766, 9.917], [-2.656, 5.313, 9.917], [-2.922, 1.859, 9.917], [-5.047, 14.078, 9.917], [-5.313, 10.625, 9.917], [-5.578, 7.172, 9.917], [-5.844, 3.719, 9.917], [-8.235, 12.485, 9.917], [-8.5, 9.031, 9.917], [-8.766, 5.578, 9.917], [-0.354, 8.677, 7.203], [-0.62, 5.224, 7.203], [-0.885, 1.771, 7.203], [2.833, 10.271, 7.203], [-3.276, 10.537, 7.203], [-3.542, 7.084, 7.203], [-3.807, 3.63, 7.203], [-0.088, 12.13, 7.203], [-6.198, 12.396, 7.203], [-6.464, 8.943, 7.203], [-6.729, 5.49, 7.203], [-3.01, 13.99, 7.203], [-9.386, 10.802, 7.203], [-9.651, 7.349, 7.203], [-9.917, 3.896, 7.203]]}}, {"contact_thickness": "5 planes", "contact_strains": [0.0159, -0.0224], "area_A2": 158.76, "weight": 0.5, "values": {"electron_barrier_eV": -0.675, "hole_barrier_eV": 2.618, "work_function_of_slab_underside_eV": 3.632, "vacuum_level_change_on_adding_sheet_eV": 0.557, "rigid_work_of_separation_J_per_m2": 0.363, "spacing_between_outer_planes_A": 3.329}, "largest_force_eV_per_A": 0.02, "structure_from_learned_potential": {"cell_A": [[3.984, 11.953, 0.0], [-11.953, 3.984, 0.0], [0.0, 0.0, 34.758]], "symbols": ["Bi", "I", "Bi", "O", "O", "I", "Bi", "I", "Bi", "O", "O", "I", "Bi", "I", "Bi", "O", "O", "I", "Bi", "I", "Bi", "O", "O", "I", "Bi", "I", "Bi", "O", "O", "I", "Bi", "I", "Bi", "O", "O", "I", "Bi", "I", "Bi", "O", "O", "I", "Bi", "I", "Bi", "O", "O", "I", "Bi", "I", "Bi", "O", "O", "I", "Bi", "I", "Bi", "O", "O", "I", "Tl", "Tl", "Tl", "Tl", "Tl", "Tl", "Tl", "Tl", "Tl", "Tl", "Tl", "Tl", "Tl", "Tl", "Tl", "Tl", "Tl", "Tl", "Tl", "Tl", "Tl", "Tl", "Tl", "Tl", "Tl", "Tl", "Tl", "Tl", "Tl", "Tl", "Tl", "Tl", "Tl", "Tl", "Tl", "Tl", "Tl", "Tl", "Tl", "Tl", "Tl", "Tl", "Tl", "Tl", "Tl", "Tl", "Tl", "Tl", "Tl", "Tl", "Tl", "Tl", "Tl", "Tl", "Tl", "Tl", "Tl", "Tl", "Tl", "Tl", "Tl", "Tl", "Tl", "Tl", "Tl", "Tl", "Tl", "Tl", "Tl", "Tl", "Tl", "Tl", "Tl", "Tl", "Tl"], "positions_A": [[-4.947, 14.36, 25.906], [-2.952, 16.344, 27.758], [-2.954, 16.348, 23.479], [-4.946, 16.348, 24.66], [-2.952, 14.354, 24.66], [-4.94, 14.374, 21.544], [-4.948, 18.343, 25.904], [-2.953, 20.329, 27.757], [-2.953, 20.331, 23.478], [-4.948, 20.331, 24.657], [-2.953, 18.339, 24.66], [-4.943, 18.361, 21.511], [-4.948, 22.326, 25.901], [-2.954, 24.314, 27.756], [-2.953, 24.317, 23.476], [-4.947, 24.314, 24.655], [-2.953, 22.324, 24.66], [-4.945, 22.327, 21.502], [-0.96, 14.354, 25.904], [1.033, 16.341, 27.756], [1.028, 16.344, 23.473], [-0.958, 16.343, 24.661], [1.033, 14.35, 24.654], [-0.952, 14.333, 21.513], [-0.96, 18.339, 25.906], [1.033, 20.326, 27.757], [1.027, 20.33, 23.476], [-0.96, 20.33, 24.663], [1.034, 18.336, 24.658], [-0.952, 18.326, 21.546], [-0.961, 22.326, 25.907], [1.033, 24.311, 27.758], [1.028, 24.317, 23.478], [-0.96, 24.316, 24.662], [1.033, 22.322, 24.66], [-0.956, 22.324, 21.555], [3.022, 10.371, 25.9], [5.015, 12.36, 27.756], [5.014, 12.363, 23.472], [3.024, 12.359, 24.654], [5.016, 10.371, 24.657], [3.026, 10.359, 21.497], [3.023, 14.355, 25.9], [5.015, 16.344, 27.756], [5.012, 16.346, 23.469], [3.025, 16.344, 24.655], [5.016, 14.354, 24.653], [3.02, 14.342, 21.504], [3.024, 18.34, 25.901], [5.016, 20.327, 27.756], [5.013, 20.33, 23.468], [3.026, 20.328, 24.655], [5.015, 18.337, 24.65], [3.014, 18.327, 21.494], [3.025, 22.324, 25.901], [5.018, 24.31, 27.756], [5.014, 24.314, 23.469], [3.026, 24.312, 24.657], [5.016, 22.319, 24.651], [3.02, 22.306, 21.497], [0.996, 9.987, 18.273], [0.758, 6.555, 18.252], [0.485, 3.13, 18.232], [0.216, -0.314, 18.242], [-1.964, 11.863, 18.271], [-2.227, 8.37, 18.297], [-2.497, 4.907, 18.282], [-2.75, 1.465, 18.283], [-4.866, 13.624, 18.179], [-5.149, 10.236, 18.152], [-5.419, 6.842, 18.169], [-5.681, 3.394, 18.201], [-8.02, 12.128, 18.306], [-8.299, 8.591, 18.301], [-8.57, 5.097, 18.23], [-0.354, 8.677, 15.369], [-0.62, 5.224, 15.369], [-0.885, 1.771, 15.369], [2.833, 10.271, 15.369], [-3.276, 10.537, 15.369], [-3.542, 7.084, 15.369], [-3.807, 3.63, 15.369], [-0.088, 12.13, 15.369], [-6.198, 12.396, 15.369], [-6.464, 8.943, 15.369], [-6.729, 5.49, 15.369], [-3.01, 13.99, 15.369], [-9.386, 10.802, 15.369], [-9.651, 7.349, 15.369], [-9.917, 3.896, 15.369], [0.797, 10.36, 12.596], [0.531, 6.906, 12.596], [0.266, 3.453, 12.596], [0.0, 0.0, 12.596], [-2.125, 12.219, 12.596], [-2.391, 8.766, 12.596], [-2.656, 5.313, 12.596], [-2.922, 1.859, 12.596], [-5.047, 14.078, 12.596], [-5.313, 10.625, 12.596], [-5.578, 7.172, 12.596], [-5.844, 3.719, 12.596], [-8.235, 12.485, 12.596], [-8.5, 9.031, 12.596], [-8.766, 5.578, 12.596], [-0.354, 8.677, 9.826], [-0.62, 5.224, 9.826], [-0.885, 1.771, 9.826], [2.833, 10.271, 9.826], [-3.276, 10.537, 9.826], [-3.542, 7.084, 9.826], [-3.807, 3.63, 9.826], [-0.088, 12.13, 9.826], [-6.198, 12.396, 9.826], [-6.464, 8.943, 9.826], [-6.729, 5.49, 9.826], [-3.01, 13.99, 9.826], [-9.386, 10.802, 9.826], [-9.651, 7.349, 9.826], [-9.917, 3.896, 9.826], [0.797, 10.36, 7.0], [0.531, 6.906, 7.0], [0.266, 3.453, 7.0], [0.0, 0.0, 7.0], [-2.125, 12.219, 7.0], [-2.391, 8.766, 7.0], [-2.656, 5.313, 7.0], [-2.922, 1.859, 7.0], [-5.047, 14.078, 7.0], [-5.313, 10.625, 7.0], [-5.578, 7.172, 7.0], [-5.844, 3.719, 7.0], [-8.235, 12.485, 7.0], [-8.5, 9.031, 7.0], [-8.766, 5.578, 7.0]]}, "structure_after_dft": {"cell_A": [[3.984, 11.953, 0.0], [-11.953, 3.984, 0.0], [0.0, 0.0, 34.758]], "symbols": ["Bi", "I", "Bi", "O", "O", "I", "Bi", "I", "Bi", "O", "O", "I", "Bi", "I", "Bi", "O", "O", "I", "Bi", "I", "Bi", "O", "O", "I", "Bi", "I", "Bi", "O", "O", "I", "Bi", "I", "Bi", "O", "O", "I", "Bi", "I", "Bi", "O", "O", "I", "Bi", "I", "Bi", "O", "O", "I", "Bi", "I", "Bi", "O", "O", "I", "Bi", "I", "Bi", "O", "O", "I", "Tl", "Tl", "Tl", "Tl", "Tl", "Tl", "Tl", "Tl", "Tl", "Tl", "Tl", "Tl", "Tl", "Tl", "Tl", "Tl", "Tl", "Tl", "Tl", "Tl", "Tl", "Tl", "Tl", "Tl", "Tl", "Tl", "Tl", "Tl", "Tl", "Tl", "Tl", "Tl", "Tl", "Tl", "Tl", "Tl", "Tl", "Tl", "Tl", "Tl", "Tl", "Tl", "Tl", "Tl", "Tl", "Tl", "Tl", "Tl", "Tl", "Tl", "Tl", "Tl", "Tl", "Tl", "Tl", "Tl", "Tl", "Tl", "Tl", "Tl", "Tl", "Tl", "Tl", "Tl", "Tl", "Tl", "Tl", "Tl", "Tl", "Tl", "Tl", "Tl", "Tl", "Tl", "Tl"], "positions_A": [[-4.947, 14.355, 25.778], [-2.953, 16.347, 27.614], [-2.952, 16.348, 23.353], [-4.946, 16.349, 24.547], [-2.952, 14.355, 24.547], [-4.945, 14.363, 21.47], [-4.947, 18.339, 25.778], [-2.954, 20.332, 27.614], [-2.954, 20.332, 23.353], [-4.948, 20.334, 24.546], [-2.953, 18.34, 24.548], [-4.947, 18.352, 21.458], [-4.948, 22.324, 25.778], [-2.955, 24.316, 27.614], [-2.956, 24.317, 23.352], [-4.949, 24.317, 24.545], [-2.955, 22.325, 24.548], [-4.949, 22.333, 21.441], [-0.96, 14.356, 25.777], [1.031, 16.346, 27.615], [1.032, 16.345, 23.346], [-0.96, 16.346, 24.545], [1.031, 14.353, 24.542], [-0.96, 14.346, 21.433], [-0.96, 18.34, 25.777], [1.031, 20.33, 27.614], [1.033, 20.331, 23.349], [-0.96, 20.331, 24.547], [1.032, 18.337, 24.543], [-0.957, 18.331, 21.451], [-0.961, 22.325, 25.778], [1.031, 24.316, 27.614], [1.033, 24.317, 23.352], [-0.961, 24.317, 24.548], [1.033, 22.323, 24.546], [-0.959, 22.324, 21.467], [3.022, 10.37, 25.777], [5.014, 12.363, 27.614], [5.013, 12.364, 23.35], [3.021, 12.362, 24.544], [5.013, 10.372, 24.547], [3.022, 10.371, 21.432], [3.022, 14.355, 25.776], [5.014, 16.347, 27.614], [5.013, 16.348, 23.349], [3.022, 16.346, 24.544], [5.013, 14.356, 24.545], [3.022, 14.351, 21.432], [3.022, 18.339, 25.776], [5.014, 20.331, 27.615], [5.014, 20.332, 23.348], [3.023, 20.331, 24.544], [5.014, 18.34, 24.544], [3.019, 18.335, 21.432], [3.023, 22.324, 25.777], [5.015, 24.315, 27.615], [5.015, 24.314, 23.348], [3.025, 24.315, 24.544], [5.014, 22.324, 24.543], [3.019, 22.318, 21.427], [0.824, 10.337, 18.116], [0.562, 6.89, 18.109], [0.3, 3.44, 18.123], [0.032, -0.022, 18.151], [-2.125, 12.196, 18.153], [-2.382, 8.728, 18.168], [-2.65, 5.266, 18.168], [-2.906, 1.824, 18.127], [-5.045, 14.044, 18.041], [-5.298, 10.591, 18.038], [-5.57, 7.145, 18.067], [-5.848, 3.696, 18.116], [-8.208, 12.451, 18.158], [-8.477, 8.998, 18.123], [-8.756, 5.547, 18.07], [-0.354, 8.677, 15.356], [-0.62, 5.224, 15.356], [-0.885, 1.771, 15.356], [2.833, 10.271, 15.356], [-3.276, 10.537, 15.356], [-3.542, 7.084, 15.356], [-3.807, 3.63, 15.356], [-0.088, 12.13, 15.356], [-6.198, 12.396, 15.356], [-6.464, 8.943, 15.356], [-6.729, 5.49, 15.356], [-3.01, 13.99, 15.356], [-9.386, 10.802, 15.356], [-9.651, 7.349, 15.356], [-9.917, 3.896, 15.356], [0.797, 10.36, 12.687], [0.531, 6.906, 12.687], [0.266, 3.453, 12.687], [0.0, 0.0, 12.687], [-2.125, 12.219, 12.687], [-2.391, 8.766, 12.687], [-2.656, 5.313, 12.687], [-2.922, 1.859, 12.687], [-5.047, 14.078, 12.687], [-5.313, 10.625, 12.687], [-5.578, 7.172, 12.687], [-5.844, 3.719, 12.687], [-8.235, 12.485, 12.687], [-8.5, 9.031, 12.687], [-8.766, 5.578, 12.687], [-0.354, 8.677, 10.031], [-0.62, 5.224, 10.031], [-0.885, 1.771, 10.031], [2.833, 10.271, 10.031], [-3.276, 10.537, 10.031], [-3.542, 7.084, 10.031], [-3.807, 3.63, 10.031], [-0.088, 12.13, 10.031], [-6.198, 12.396, 10.031], [-6.464, 8.943, 10.031], [-6.729, 5.49, 10.031], [-3.01, 13.99, 10.031], [-9.386, 10.802, 10.031], [-9.651, 7.349, 10.031], [-9.917, 3.896, 10.031], [0.797, 10.36, 7.302], [0.531, 6.906, 7.302], [0.266, 3.453, 7.302], [0.0, 0.0, 7.302], [-2.125, 12.219, 7.302], [-2.391, 8.766, 7.302], [-2.656, 5.313, 7.302], [-2.922, 1.859, 7.302], [-5.047, 14.078, 7.302], [-5.313, 10.625, 7.302], [-5.578, 7.172, 7.302], [-5.844, 3.719, 7.302], [-8.235, 12.485, 7.302], [-8.5, 9.031, 7.302], [-8.766, 5.578, 7.302]]}}], "notes_on_the_results": {"notes": ["in the slab's own method the sheet's conduction edge lies at −0.50 eV from the Fermi level, so with 0.1 eV of smearing electrons enter that band and hold the Fermi level there; the electron barrier uses HSE06's edge with its spin–orbit shift, which lies at −0.16 eV from that one", "a negative electron barrier means that there is none, and its size is overstated, by up to 0.16 eV, since in the slab's own method, which has no spin–orbit coupling, that band begins to fill so much later"]}, "run_times": ["starting structure from the learned potential PET-MAD, 2 runs (120 to 135 atoms): 33 to 45 s each on 16 vCPUs (AMD EPYC).", "r²SCAN+rVV10 relaxation in our DFT code, 2 runs (120 to 135 atoms): 1,083 to 1,881 s each on 60 vCPUs (AMD EPYC, Intel Xeon).", "r²SCAN+rVV10 single point in our DFT code, 2 runs (120 to 135 atoms): 217 to 232 s each on 60 vCPUs (AMD EPYC).", "r²SCAN+rVV10 single points on the whole and its two parts in our DFT code, 2 runs (120 to 135 atoms): 332 to 468 s each on 60 vCPUs (AMD EPYC, Intel Xeon).", "single point in r²SCAN+rVV10, in our DFT code, 2 runs (60 to 75 atoms): 106 to 144 s each on 16 vCPUs (Intel Xeon).", "HSE06 run on the free sheet of BiOI for its spin–orbit shifts, without the coupling, started from r²SCAN, in our DFT code (6 atoms): 30 s on 16 vCPUs (Intel Xeon).", "HSE06 run on the free sheet of BiOI for its spin–orbit shifts, with the coupling, started from r²SCAN, in our DFT code (6 atoms): 369 s on 16 vCPUs (Intel Xeon)."]}